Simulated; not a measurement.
{"formula": "Ge3As2Se6", "space_group": "R-3m", "property": "shifts of the vibrations at Γ with pressure", "method": {"name": "harmonic modes at Γ, from force constants by displacements in r²SCAN+rVV10, in cells with 1% less and more volume, with the shape and atoms relaxed", "program": "The DFT code, with our own scripts for the modes and their slopes", "known_error": "In our tests on 14 insulators without moments, half of 62 measured slopes, all under 10 cm⁻¹ per GPa, were met within 0.4, and nine in ten within 1.1."}, "notes": ["A Grüneisen parameter is −d ln ν/d ln V, and a slope is that times the frequency over the bulk modulus, both at zero pressure and 0 K.", "A line whose frequency is imaginary or zero is given no shift.", "Under 50 cm⁻¹ neither a Grüneisen parameter nor a slope counts as a value, since a small error in the forces can change them much.", "In our tests, two codes' Grüneisen parameters differed by up to 0.15 for lines above 170 cm⁻¹, and mostly by up to 0.4 for those from 90 to 150, and none under 90 was compared. For a line near 90 cm⁻¹ that pressure softens fast, they were −5.9 and −4.4.", "Polar modes are taken at their transverse frequencies.", "A negative frequency is an imaginary one."], "caution": "Some of these results are doubtful; see the notes after them.", "structure": {"cell": {"a": 3.868, "c": 57.085}, "sites": [["Ge", "3a", 0, 0, 0], ["Ge", "6c", 0, 0, 0.2751], ["As", "6c", 0, 0, 0.4504], ["Se", "6c", 0, 0, 0.0863], ["Se", "6c", 0, 0, 0.1919], ["Se", "6c", 0, 0, 0.3621]], "relaxed_in": "r²SCAN+rVV10", "starting_structure": "a calculated one from the Alexandria database"}, "values": {"highest_mode_slope_cm-1_per_GPa": null, "highest_mode_gruneisen_parameter": null, "least_gruneisen_parameter_of_modes_from_50_cm-1": null, "modes": [{"frequency_cm-1": -82, "symmetry": "Eu", "allowed_in": "infrared", "gruneisen_parameter": null, "slope_cm-1_per_GPa": null, "kinetic_energy_and_motion": "Se 44%, As 30%, Ge 26%; stretches Ge–Se and As–Se"}, {"frequency_cm-1": -11, "symmetry": "Eg", "allowed_in": "Raman", "gruneisen_parameter": null, "slope_cm-1_per_GPa": null, "kinetic_energy_and_motion": "As 66%, Ge 22%"}, {"frequency_cm-1": 48, "symmetry": "Eu", "allowed_in": "infrared", "gruneisen_parameter": null, "slope_cm-1_per_GPa": null, "kinetic_energy_and_motion": "Ge 45%, As 32%, Se 23%"}, {"frequency_cm-1": 50, "symmetry": "A1g", "allowed_in": "Raman", "gruneisen_parameter": null, "slope_cm-1_per_GPa": null, "kinetic_energy_and_motion": "Se 59%, As 29%"}, {"frequency_cm-1": 75, "symmetry": "Eg", "allowed_in": "Raman", "gruneisen_parameter": null, "slope_cm-1_per_GPa": null, "kinetic_energy_and_motion": "Se 44%, Ge 31%, As 25%; stretches As–Se"}, {"frequency_cm-1": 77, "symmetry": "Eg", "allowed_in": "Raman", "gruneisen_parameter": null, "slope_cm-1_per_GPa": null, "kinetic_energy_and_motion": "Se 65%, Ge 35%; stretches Ge–Se"}, {"frequency_cm-1": 78, "symmetry": "A2u", "allowed_in": "infrared", "gruneisen_parameter": null, "slope_cm-1_per_GPa": null, "kinetic_energy_and_motion": "Se 62%, As 21%, Ge 17%"}, {"frequency_cm-1": 93, "symmetry": "Eu", "allowed_in": "infrared", "gruneisen_parameter": null, "slope_cm-1_per_GPa": null, "kinetic_energy_and_motion": "Ge 84%"}, {"frequency_cm-1": 114, "symmetry": "Eu", "allowed_in": "infrared", "gruneisen_parameter": null, "slope_cm-1_per_GPa": null, "kinetic_energy_and_motion": "Se 77%; stretches Ge–Se and As–Se"}, {"frequency_cm-1": 116, "symmetry": "A1g", "allowed_in": "Raman", "gruneisen_parameter": null, "slope_cm-1_per_GPa": null, "kinetic_energy_and_motion": "Se 65%, Ge 26%"}, {"frequency_cm-1": 123, "symmetry": "A2u", "allowed_in": "infrared", "gruneisen_parameter": null, "slope_cm-1_per_GPa": null, "kinetic_energy_and_motion": "Se 51%, Ge 44%; stretches Ge–Se"}, {"frequency_cm-1": 137, "symmetry": "Eg", "allowed_in": "Raman", "gruneisen_parameter": null, "slope_cm-1_per_GPa": null, "kinetic_energy_and_motion": "Se 87%; stretches Ge–Se"}, {"frequency_cm-1": 144, "symmetry": "Eu", "allowed_in": "infrared", "gruneisen_parameter": null, "slope_cm-1_per_GPa": null, "kinetic_energy_and_motion": "Se 89%"}, {"frequency_cm-1": 145, "symmetry": "Eg", "allowed_in": "Raman", "gruneisen_parameter": null, "slope_cm-1_per_GPa": null, "kinetic_energy_and_motion": "Se 92%"}, {"frequency_cm-1": 148, "symmetry": "A2u", "allowed_in": "infrared", "gruneisen_parameter": null, "slope_cm-1_per_GPa": null, "kinetic_energy_and_motion": "Se 68%, Ge 32%"}, {"frequency_cm-1": 161, "symmetry": "A1g", "allowed_in": "Raman", "gruneisen_parameter": null, "slope_cm-1_per_GPa": null, "kinetic_energy_and_motion": "Se 100%"}, {"frequency_cm-1": 193, "symmetry": "A1g", "allowed_in": "Raman", "gruneisen_parameter": null, "slope_cm-1_per_GPa": null, "kinetic_energy_and_motion": "Ge 60%, Se 40%; stretches Ge–Se"}, {"frequency_cm-1": 197, "symmetry": "A2u", "allowed_in": "infrared", "gruneisen_parameter": null, "slope_cm-1_per_GPa": null, "kinetic_energy_and_motion": "Ge 76%, Se 24%; stretches Ge–Se"}, {"frequency_cm-1": 227, "symmetry": "A2u", "allowed_in": "infrared", "gruneisen_parameter": null, "slope_cm-1_per_GPa": null, "kinetic_energy_and_motion": "As 56%, Se 38%; stretches As–Se"}, {"frequency_cm-1": 230, "symmetry": "A1g", "allowed_in": "Raman", "gruneisen_parameter": null, "slope_cm-1_per_GPa": null, "kinetic_energy_and_motion": "As 61%, Se 37%; stretches As–Se"}], "bulk_modulus_GPa": 45, "percent_change_of_axes_for_1_percent_of_volume": {"a": 0.19, "c": 0.61}}, "ground_state": {"method": "r²SCAN+rVV10", "program": "dft", "energy_above_hull_meV_per_atom": 112, "magnetic_order": "none"}, "notes_on_the_results": {"notes": ["An imaginary frequency means that in r²SCAN+rVV10 the crystal would distort along that vibration. Moving the atoms along the vibration at 82i cm⁻¹ would lower the space group to Cm or C2, or further, depending on how its components are combined.", "No shift counts as a value, since the structure is unstable as calculated.", "Its harmonic spectrum, by frozen waves, has a mode of 83i cm⁻¹ at Γ, so the crystal may distort at 0 K, and all of this is for the undistorted structure.", "The remaining notes are on the crystal's structure and ground state.", "In r²SCAN+rVV10, a gap as narrow as this crystal's is often half the real one, or less."]}, "run_times": {"this_property": ["r²SCAN+rVV10 relaxation in a fixed cell, 7 runs (11 atoms, 196 k-points): from 7 s (1 step) to 13 s (5 steps) on 16 vCPUs (AMD EPYC), summing to 69 s.", "r²SCAN+rVV10 finite-difference Γ-point phonons with their ground state, 3 runs (11 atoms, 196 k-points): 74 s to 2.3 min each on 16 vCPUs (Intel Xeon), summing to 5.5 min.", "Together these used 1.8 vCPU-hours."]}}